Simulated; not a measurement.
{"material": "amorphous SiO₂/largely crystalline HfO₂ with an oxide layer of 75% U and 25% Te", "family": "dipole layers between amorphous silica and largely crystalline hafnia", "design": {"dopant": "Te", "codopant": "U", "share": 75}, "added_cations_1e14_per_cm2": {"Te": 1.81, "U": 5.44}, "method": "Learned potentials made this structure. NEP89 quenched the two films, and PET-MAD relaxed them, and then, with every mass set to 25 u, melted the middle of the stack at 5000 K, held it at 3200 K for 4.5 ps, cooled it to 1400 K in 9 ps and then to 100 K, and relaxed it. r²SCAN at 500 eV (PAW, Γ point, dipole correction) then relaxed it for up to 12 steps, towards 0.12 eV/Å. Atoms tagged 0 stayed where the potentials put them, and those tagged 2 moved as one body. The undoped stacks' and crystalline oxides' values were calculated beforehand in the DFT code, with the same PAW files. A threshold shift is the vacuum step of a blank, which is the same stack with a layer of HfO₂, less this stack's.", "check_against_measurements": "This method missed its check: for six elements, differences between mean shifts were 0.32 V off, where 0.25 was allowed and predicting no change gives 0.44. That supports a large change's direction, and not its size. The other quantities are unchecked. No measured shift was compared for Te. No measured shift was compared for U.", "limits": "There is no silicon channel, gate metal or fixed charge, and the layer was put at the interface by hand. The potentials have no explicit long-range electrostatics. PET-MAD's energies favour large dipoles more than r²SCAN's do, so it probably exaggerates differences between layers. The slab's free faces can set its gap. The melt's height is fixed by an assumed volume for each oxide, which the added thickness mostly repeats.", "note": "This is one small glass. Its step scatters from glass to glass by 0.6 to 1.2 V, depending on the layer, so only the mean of many is a prediction. A state's shares are as the DFT code divides it among the atoms, and another division would give other shares.", "zero_of_the_shifts": "The blank only adds HfO₂ to HfO₂, which should shift nothing, yet its vacuum step lies 0.26 ± 0.05 V from that of the stack with no layer, for an unknown cause. So the zero of these shifts is unsure by about that much, and those from the blank were mostly more negative than the measured ones.", "threshold_shift_of_all_cells_V": {"mean": -0.305, "standard_error": 0.071, "cells": 121, "mean_from_the_stack_with_no_layer": -0.029}, "r2SCAN": {"vacuum_step_hafnia_less_silica_eV": -1.355, "slab_gap_eV": 1.739, "highest_filled_state_shares": {"Si": 0.05, "O": 0.93, "Hf": 0.0, "Te": 0.01, "U": 0.01}, "lowest_empty_state_shares": {"Si": 0.0, "O": 0.09, "Hf": 0.0, "Te": 0.0, "U": 0.91}, "threshold_shift_V": -0.125, "largest_force_left_eV_per_angstrom": 2.609, "dopants": {"Te": {"effective_coordination_number": 2.99, "oxygen_bond_angstrom": 1.905, "share_of_its_oxygens_on_Si": 0.17, "share_of_its_oxygens_on_Hf": 0.5}, "U": {"effective_coordination_number": 3.33, "oxygen_bond_angstrom": 1.929, "share_of_its_oxygens_on_Si": 0.17, "share_of_its_oxygens_on_Hf": 0.26}}, "Si_O_Si_bridges": 46, "oxygens_on_one_Si": 5, "O_O_bonds": 0}, "structure_from_the_learned_potentials": {"cell_angstrom": [10.5, 10.5, 30.0], "elements": "Si O Si O O O O O O Si O O Si O O O Si O O O Si O O O Si O O O O O Si O Si Si Si Si Si Si O O O O O Si Si O O O Si O O Si O Si Si O O Si O Si O O O O Si O O O O O Si O O Hf O O O O O O O O Hf Hf O Hf O O Hf O O O O O O O O O Hf Hf Hf Hf Hf Hf Hf O Hf O O O O O Hf Hf Hf Hf O O O Hf O O O Hf O O O Hf O O O O O Hf Hf O O O O Hf O Hf O O O Te O U O O O U Te O O U O O O O O O U U O O O O O O O O O U", "tags": "001010011000010001111111000001010000111000110110110101100110010001101110211221221112112121212112221212111221111211212211222211222212122112121221111111111111111111111111111111", "positions_angstrom": [[4.132, 8.754, 5.765], [2.688, 8.373, 5.063], [9.586, 1.18, 13.612], [7.721, 10.191, 6.126], [8.755, 0.014, 14.431], [3.812, 10.216, 6.373], [1.936, 1.716, 5.883], [5.439, 4.756, 10.397], [4.229, 2.466, 10.162], [5.612, 3.394, 6.477], [0.353, 2.418, 7.973], [10.269, 0.332, 6.479], [8.254, 7.881, 8.3], [9.248, 2.839, 10.138], [8.756, 3.938, 7.735], [3.432, 5.638, 8.183], [9.342, 2.672, 8.566], [1.926, 0.937, 10.591], [1.863, 6.927, 12.622], [6.881, 2.586, 10.442], [4.31, 8.884, 10.474], [5.698, 4.08, 12.965], [2.445, 0.899, 15.661], [1.458, 6.659, 9.994], [0.407, 1.832, 6.435], [3.043, 1.366, 8.153], [9.001, 9.326, 8.283], [4.945, 4.82, 6.053], [0.233, 7.231, 5.384], [0.839, 9.02, 11.196], [9.237, 6.753, 5.823], [3.685, 7.852, 9.427], [8.638, 3.799, 6.108], [2.546, 6.866, 8.808], [3.883, 5.871, 6.628], [1.753, 7.31, 5.91], [0.882, 7.4, 11.348], [6.876, 9.54, 11.721], [4.216, 10.388, 9.941], [9.83, 2.774, 5.608], [2.514, 5.866, 5.733], [5.71, 3.415, 8.081], [8.562, 1.863, 12.527], [0.625, 0.159, 11.248], [7.04, 8.724, 5.907], [0.37, 1.652, 17.493], [9.726, 0.516, 10.587], [8.46, 1.379, 8.089], [5.621, 3.275, 9.714], [7.329, 0.275, 10.823], [4.424, 7.41, 6.653], [8.323, 7.091, 11.364], [5.634, 8.903, 5.103], [5.748, 5.328, 11.888], [8.372, 1.585, 10.873], [9.16, 6.843, 7.446], [8.917, 5.226, 5.395], [3.295, 1.191, 9.733], [8.111, 7.268, 9.765], [3.354, 1.25, 6.584], [6.888, 8.104, 7.428], [9.909, 6.764, 11.656], [7.098, 3.296, 5.812], [4.581, 2.198, 6.073], [8.854, 0.055, 7.239], [0.477, 0.707, 12.819], [3.851, 1.912, 13.382], [1.863, 7.658, 7.53], [7.234, 6.012, 11.902], [4.551, 6.34, 12.364], [3.461, 7.45, 12.856], [8.114, 7.74, 5.16], [9.054, 1.55, 24.883], [6.682, 1.364, 19.616], [2.632, 4.829, 21.247], [6.245, 1.548, 24.933], [9.055, 5.052, 24.88], [7.921, 8.467, 21.112], [1.315, 3.299, 23.121], [3.811, 8.548, 24.884], [5.603, 9.899, 19.627], [3.121, 5.877, 18.537], [1.433, 8.759, 19.56], [10.35, 10.297, 24.509], [8.08, 8.514, 12.106], [9.273, 3.36, 20.823], [3.806, 1.555, 24.879], [0.009, 5.035, 21.088], [7.683, 1.549, 23.41], [7.948, 1.573, 21.276], [3.846, 6.798, 22.924], [7.149, 1.395, 17.412], [9.061, 8.55, 24.883], [8.351, 6.709, 19.15], [2.768, 8.737, 21.112], [3.802, 5.052, 24.884], [6.244, 5.048, 24.934], [3.84, 3.306, 22.924], [9.499, 6.787, 20.884], [5.1, 6.799, 24.51], [9.72, 7.348, 17.397], [2.434, 5.05, 23.408], [1.341, 1.59, 19.475], [1.538, 4.962, 19.626], [7.115, 8.586, 19.189], [6.566, 3.299, 23.12], [10.352, 6.799, 24.505], [3.641, 8.417, 17.235], [5.796, 4.675, 17.64], [1.988, 6.504, 15.718], [2.704, 10.498, 19.146], [9.092, 3.298, 22.926], [3.976, 3.25, 20.794], [6.869, 5.092, 19.43], [7.682, 5.049, 23.409], [3.941, 10.386, 20.757], [9.094, 10.298, 22.926], [0.996, 5.05, 24.931], [5.866, 8.627, 10.816], [9.376, 10.358, 20.873], [0.995, 1.548, 24.937], [6.252, 8.55, 24.935], [6.569, 10.298, 23.118], [5.095, 3.299, 24.507], [5.408, 10.465, 15.996], [10.499, 8.572, 21.076], [6.57, 6.8, 23.123], [5.102, 10.297, 24.508], [1.319, 10.3, 23.121], [3.845, 10.296, 22.927], [1.274, 9.201, 14.602], [9.095, 6.8, 22.923], [7.982, 5.108, 21.22], [2.438, 8.55, 23.41], [2.431, 1.55, 23.41], [0.895, 8.557, 17.477], [10.458, 1.672, 20.982], [1.321, 6.801, 23.116], [8.124, 3.634, 16.345], [10.346, 3.298, 24.51], [7.826, 3.275, 19.288], [7.687, 8.549, 23.411], [1.002, 8.548, 24.933], [8.041, 8.585, 17.372], [2.631, 1.507, 21.236], [4.581, 6.207, 17.436], [0.234, 10.319, 19.373], [2.445, 8.874, 15.887], [0.077, 3.492, 19.148], [3.522, 8.74, 11.88], [1.92, 3.989, 13.678], [5.662, 2.348, 16.645], [5.666, 2.133, 12.886], [5.074, 2.233, 18.58], [0.532, 6.829, 19.308], [0.525, 5.718, 14.857], [3.7, 7.948, 14.364], [5.212, 1.572, 21.028], [4.138, 3.142, 15.868], [6.721, 7.886, 14.994], [6.233, 10.08, 13.12], [10.217, 2.134, 14.759], [2.152, 2.43, 14.65], [9.76, 3.064, 16.895], [5.389, 4.558, 20.487], [1.17, 3.741, 16.078], [9.667, 4.877, 14.083], [6.418, 2.02, 14.647], [9.907, 7.366, 15.431], [5.746, 6.977, 18.789], [8.093, 10.396, 19.342], [10.017, 5.384, 17.028], [2.613, 3.206, 19.241], [7.0, 9.668, 15.204]]}, "structure_after_r2SCAN": {"cell_angstrom": [10.5, 10.5, 30.0], "elements": "Si O Si O O O O O O Si O O Si O O O Si O O O Si O O O Si O O O O O Si O Si Si Si Si Si Si O O O O O Si Si O O O Si O O Si O Si Si O O Si O Si O O O O Si O O O O O Si O O Hf O O O O O O O O Hf Hf O Hf O O Hf O O O O O O O O O Hf Hf Hf Hf Hf Hf Hf O Hf O O O O O Hf Hf Hf Hf O O O Hf O O O Hf O O O Hf O O O O O Hf Hf O O O O Hf O Hf O O O Te O U O O O U Te O O U O O O O O O U U O O O O O O O O O U", "tags": "001010011000010001111111000001010000111000110110110101100110010001101110211221221112112121212112221212111221111211212211222211222212122112121221111111111111111111111111111111", "positions_angstrom": [[4.132, 8.754, 5.765], [2.688, 8.373, 5.063], [9.594, 1.119, 13.547], [7.721, 10.191, 6.126], [8.847, -0.12, 14.337], [3.812, 10.216, 6.373], [1.936, 1.716, 5.883], [5.472, 4.766, 10.307], [4.233, 2.467, 10.17], [5.612, 3.394, 6.477], [0.353, 2.418, 7.973], [10.269, 0.332, 6.479], [8.254, 7.881, 8.3], [9.234, 2.818, 10.138], [8.756, 3.938, 7.735], [3.432, 5.638, 8.183], [9.342, 2.672, 8.566], [1.938, 0.898, 10.553], [1.868, 6.883, 12.55], [6.867, 2.53, 10.417], [4.32, 8.885, 10.461], [5.576, 4.024, 12.819], [2.372, 0.785, 15.498], [1.436, 6.63, 9.96], [0.407, 1.832, 6.435], [3.043, 1.366, 8.153], [9.001, 9.326, 8.283], [4.945, 4.82, 6.053], [0.233, 7.231, 5.384], [0.83, 8.986, 11.159], [9.237, 6.753, 5.823], [3.669, 7.861, 9.429], [8.638, 3.799, 6.108], [2.546, 6.866, 8.808], [3.883, 5.871, 6.628], [1.753, 7.31, 5.91], [0.871, 7.37, 11.303], [6.872, 9.477, 11.708], [4.255, 10.395, 9.938], [9.83, 2.774, 5.608], [2.514, 5.866, 5.733], [5.71, 3.415, 8.081], [8.565, 1.801, 12.488], [0.64, 0.127, 11.201], [7.04, 8.724, 5.907], [0.266, 1.61, 17.33], [9.744, 0.489, 10.534], [8.46, 1.379, 8.089], [5.628, 3.261, 9.686], [7.359, 0.205, 10.824], [4.424, 7.41, 6.653], [8.324, 7.031, 11.36], [5.634, 8.903, 5.103], [5.728, 5.308, 11.808], [8.385, 1.536, 10.846], [9.16, 6.843, 7.446], [8.917, 5.226, 5.395], [3.312, 1.183, 9.722], [8.12, 7.286, 9.778], [3.354, 1.25, 6.584], [6.888, 8.104, 7.428], [9.908, 6.727, 11.647], [7.098, 3.296, 5.812], [4.581, 2.198, 6.073], [8.854, 0.055, 7.239], [0.503, 0.692, 12.766], [3.816, 1.841, 13.262], [1.863, 7.658, 7.53], [7.239, 5.94, 11.882], [4.552, 6.339, 12.273], [3.45, 7.419, 12.789], [8.114, 7.74, 5.16], [9.012, 1.547, 24.671], [6.712, 1.337, 19.391], [2.568, 4.842, 21.023], [6.203, 1.545, 24.721], [9.013, 5.05, 24.669], [7.88, 8.446, 20.895], [1.273, 3.296, 22.91], [3.768, 8.546, 24.672], [5.601, 9.875, 19.481], [3.116, 5.823, 18.304], [1.415, 8.741, 19.354], [10.307, 10.294, 24.298], [8.046, 8.419, 12.181], [9.247, 3.366, 20.624], [3.763, 1.552, 24.667], [-0.03, 5.022, 20.867], [7.64, 1.547, 23.198], [7.914, 1.54, 21.06], [3.804, 6.795, 22.712], [7.514, 1.628, 17.26], [9.018, 8.548, 24.672], [8.334, 6.704, 18.937], [2.739, 8.739, 20.894], [3.76, 5.05, 24.673], [6.202, 5.045, 24.722], [3.798, 3.303, 22.712], [9.476, 6.777, 20.689], [5.057, 6.796, 24.298], [9.67, 7.256, 17.216], [2.391, 5.047, 23.196], [1.307, 1.582, 19.262], [1.504, 4.942, 19.379], [7.07, 8.574, 18.991], [6.523, 3.297, 22.908], [10.31, 6.796, 24.294], [3.537, 8.474, 17.088], [5.771, 4.644, 17.437], [1.829, 6.472, 15.617], [2.684, 10.5, 18.937], [9.049, 3.295, 22.714], [3.902, 3.272, 20.622], [6.814, 5.108, 19.262], [7.64, 5.047, 23.198], [3.907, 10.399, 20.544], [9.052, 10.295, 22.714], [0.953, 5.047, 24.719], [5.873, 8.585, 10.779], [9.358, 10.34, 20.664], [0.952, 1.545, 24.725], [6.209, 8.548, 24.724], [6.526, 10.295, 22.906], [5.052, 3.297, 24.296], [6.089, 10.426, 15.876], [10.475, 8.557, 20.866], [6.528, 6.798, 22.911], [5.06, 10.295, 24.296], [1.276, 10.297, 22.91], [3.802, 10.293, 22.715], [1.156, 9.03, 14.429], [9.052, 6.798, 22.712], [7.937, 5.138, 21.024], [2.395, 8.548, 23.198], [2.389, 1.547, 23.199], [0.782, 8.538, 17.262], [10.414, 1.667, 20.766], [1.279, 6.798, 22.904], [8.141, 3.734, 16.005], [10.303, 3.295, 24.298], [7.785, 3.318, 19.133], [7.644, 8.547, 23.199], [0.959, 8.545, 24.721], [7.993, 8.492, 17.127], [2.586, 1.509, 21.035], [4.57, 6.153, 17.21], [0.225, 10.304, 19.187], [2.342, 8.856, 15.731], [0.049, 3.469, 18.943], [3.534, 8.75, 11.872], [1.997, 3.954, 13.587], [5.881, 2.3, 16.365], [5.594, 2.098, 12.711], [5.165, 2.029, 18.171], [0.523, 6.812, 19.104], [0.476, 5.639, 14.687], [3.639, 7.848, 14.32], [5.163, 1.614, 20.71], [4.168, 2.907, 15.711], [6.341, 7.562, 14.966], [6.254, 9.933, 13.136], [10.165, 2.093, 14.698], [2.164, 2.394, 14.57], [9.64, 3.004, 16.735], [5.326, 4.554, 20.278], [1.161, 3.69, 15.928], [9.71, 4.762, 13.845], [6.464, 2.175, 14.405], [9.631, 7.246, 15.231], [5.704, 6.971, 18.556], [8.088, 10.345, 19.101], [10.029, 5.3, 16.882], [2.615, 3.182, 19.02], [7.308, 9.173, 14.969]]}, "run_times": ["melt and quench of 2 cells with the learned potential PET-MAD, 64 runs (174 atoms): 2,227 to 6,177 s each on 4 vCPUs (AMD EPYC, Intel Xeon).", "r²SCAN relaxation, 127 runs (174 atoms): 573 to 6,241 s each on 16 vCPUs (AMD EPYC, Intel Xeon).", "HSE06 single point, 4 runs (174 atoms): 844 to 1,177 s each on 16 vCPUs (AMD EPYC)."]}